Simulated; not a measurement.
{"formula": "Ti4TaC5", "space_group": "I4/m", "property": "Raman spectrum", "method": {"name": "harmonic modes at Γ, from force constants by perturbation theory in r²SCAN", "program": "The DFT code, with our own scripts for the modes and their symmetries", "known_error": "In our tests on 8 metals, half of 23 measured Raman lines were met within 2.1%, but three were 13 to 15% off."}, "notes": ["Only a few kinds of bond are examined in naming a mode's motion, so it may also stretch others.", "The lines' areas aren't calculated.", "The k-points can move a metal's low modes far: in our tests a denser mesh raised one by half in one metal, and made a large imaginary one real in another.", "The values leave out spin–orbit coupling."], "caution": "Some of these results are doubtful; see the notes after them.", "structure": {"cell": {"a": 6.889, "c": 4.36}, "sites": [["Ti", "8h", 0.1986, 0.4009, 0], ["Ta", "2a", 0, 0, 0], ["C", "2b", 0, 0, 0.5], ["C", "8h", 0.1, 0.6985, 0]], "relaxed_in": "r²SCAN", "starting_structure": "a guess, made by putting other elements into another crystal's structure, and relaxing or resizing it with learned potentials"}, "values": {"lines_allowed_by_symmetry": 10, "strongest_line_cm-1": null, "strongest_line_percent_of_area": null, "strongest_line_efficiency_1e-9_per_cm_per_sr": null, "total_efficiency_1e-9_per_cm_per_sr": null, "lines": [{"frequency_cm-1": 286, "symmetry": "Ag", "kinetic_energy_and_motion": "Ti 99%"}, {"frequency_cm-1": 298, "symmetry": "Bg", "kinetic_energy_and_motion": "Ti 99%"}, {"frequency_cm-1": 302, "symmetry": "Eg", "kinetic_energy_and_motion": "Ti 100%"}, {"frequency_cm-1": 356, "symmetry": "Bg", "kinetic_energy_and_motion": "Ti 100%"}, {"frequency_cm-1": 363, "symmetry": "Ag", "kinetic_energy_and_motion": "Ti 100%"}, {"frequency_cm-1": 557, "symmetry": "Eg", "kinetic_energy_and_motion": "C 100%; stretches Ti–C"}, {"frequency_cm-1": 588, "symmetry": "Ag", "kinetic_energy_and_motion": "C 99%; stretches Ti–C"}, {"frequency_cm-1": 621, "symmetry": "Bg", "kinetic_energy_and_motion": "C 100%; stretches Ti–C"}, {"frequency_cm-1": 663, "symmetry": "Bg", "kinetic_energy_and_motion": "C 100%"}, {"frequency_cm-1": 706, "symmetry": "Ag", "kinetic_energy_and_motion": "C 100%; stretches Ta–C and Ti–C"}], "optical_modes_by_where_symmetry_allows_them": {"Raman": "4Ag + 4Bg + 2Eg", "infrared": "3Au + 5Eu", "neither Raman nor infrared": "2Bu"}}, "ground_state": {"method": "r²SCAN", "program": "dft", "energy_above_hull_meV_per_atom": 0, "magnetic_order": "none"}, "notes_on_the_results": {"notes": ["In r²SCAN the crystal has no gap, so any laser would be in resonance.", "A separate calculation of its harmonic spectrum, by frozen waves, found no imaginary mode at its own wavevectors."]}, "run_times": {"this_property": ["r²SCAN DFPT Γ-point phonons with their ground state (10 atoms, 864 k-points): 12 min on 16 vCPUs (Intel Xeon)."]}}